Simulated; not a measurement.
{"film": "amorphous In–Zn oxide (In:Zn = 1:5)", "defect": "one H in an oxygen vacancy", "series": "Single H atoms in oxygen vacancies in amorphous In–Zn oxide (In:Zn = 1:5), from site to site", "method": "Plane-wave PAW DFT in our DFT code, at the one k-point (¼, ¼, ¼) and at the film's own fixed lattice. r²SCAN found the structures, with the middle of a smooth cutoff at 330 eV in the searches and then at 540 eV. HSE06, DD-PBE0 and HISS are single points at those structures, at 510 eV. DD-PBE0 has 1/ε∞ = 0.253 of exact exchange, by the film's calculated ε∞, and HISS is a double range-separated hybrid. An even number of electrons was relaxed without spin, and then tested for a lower magnetic state in r²SCAN, but in the hybrids only at saddles with a narrow gap. \"HSE06, relaxed\" is no single point, but has each structure converged again in HSE06. At each charge DFT relaxed starting structures about the site, and for a full shell that stayed there a learned potential proposed more. The lowest form at the site was taken, which needn't be the lowest in the cell. Where hops were searched, it then settled, step by step, into any lower minimum that it reaches with its electrons kept, either over less than 0.2 eV or, if that minimum is no hop away, by a way no higher than its lowest hop. Values are for the settled form unless they say otherwise. Only forms with the H on metal were searched, and a hydroxyl beside trapped electrons may lie lower. Further electrons count as the defect's if a metal within 4.2 Å of the H has a good share of them, so their trap may be a new bond beside it. Some starts at −1 moved metals or an O by 1 to 3 Å to make room for one, and how fast such a form arises is unknown. The learned potential followed up only the first round of those starts, and only where that gave a new or lower form. A formation energy has the Fermi level at the conduction edge, counts O from ½O₂ and H from ½H₂ at rest, and has Kumagai and Oba's correction for a charge's images. A level (q/q′) is the Fermi level at which those charges tie. Levels are counted from the same method's conduction edge in the perfect cell, with its atoms at rest, so a negative one is in the gap and a positive one in the band. That edge is at Γ, from a 2×2×2 mesh. Electrons that spread over more than a quarter of the atoms are the band's, and give no value. Atoms' shares and charges, lengths and harmonic wavenumbers are r²SCAN's. A free energy adds the ideal gas and three modes for each atom that comes or goes, and no other change in the film's vibrations or edges. To see whether the glass itself had relaxed, each full shell's form was undone, with any missing O put back in the best of up to 25 holes. A form one hop away wasn't, and may include such a gain. It's the end of one of the lowest few hops, and others may end lower. In, Ga and Zn count as bonded to O within 2.65, 2.35 and 2.5 Å, and to H within 2.45, 2.2 and 2.25. A bond to O is broken or made if it passes that by 0.15 Å on both sides. Coordinates are in Å from the O, the vacant site, the H or the middle of two H.", "film's_making": "The film is modelled by 6 cubic, periodic and stoichiometric cells of 150 atoms, with no surface and no hydrogen of their own. A learned potential cooled each from a melt, at 30 K/ps from 1,900 to 700 K, at no pressure. Most compositions were cooled more slowly, but those like this one then tend to crystallise. 2 more of this film's cells were dropped for beginning to crystallise. r²SCAN relaxed the cells to zero pressure, though a cube keeps a shear stress of about 1 GPa, and aged them: it put a vacancy (neutral, and +2) or a proton at each O, or a hydride beside each metal atom, relaxed, undid that and relaxed again, and kept any form that was over 0.04 eV lower with no O–O or metal–metal bond. A wider search can still find lower ones. A sputtered or ALD film isn't made so, and its structure may differ.", "known_errors": "At 34 sites r²SCAN's search was repeated with twice the effort and another seed. Of their 60 forms, 49 kept their energy within 0.05 eV. Seven came out lower, by up to 0.4 eV (about 30% of r²SCAN's gap), and four higher, by up to 0.75. Forms in five compositions were relaxed again in cells eight times as large, in r²SCAN at the lower cutoff and with no new search. Some bare vacancies then gave their electrons to the band, and fell by 0.4 to 1.5 eV (30% of r²SCAN's gap or more), so the small cell can hold forms that a film wouldn't. They were all three neutral ones whose filled level lay within 0.3 eV of the conduction edge, three of 13 from there to 0.7, and seven of nine at +1 within 0.6, but none of 13 deeper forms. With electrons kept at the defect, 39 levels moved by 0.05 eV (root mean square; 4% of that gap), and 81 formation energies by 0.06, but 20 others, in which more than five atoms move over 0.5 Å, by 0.18 (15%). At the same structures, 16 r²SCAN levels differed in VASP by 0.04 eV, and 40 formation energies by 0.07 (root mean squares; 3 and 5% of the gap). From each method's conduction edge, 29 levels lay on average 0.57 eV higher in r²SCAN than in the RPA with G₀W₀'s edge, and 0.40 higher in HSE06 (19 and 14% of G₀W₀'s gap). DD-PBE0's and HISS's differed from the RPA's by 2 and 5% of it (root mean squares), though their gaps are 17% wider. Those tests were made before starts that rearrange the film were added at −1. With about twice the starts, that form's energy then stayed within 0.05 eV at 11 of 16 sites, fell at two, by up to 0.7 eV (about half of r²SCAN's gap), and rose at three, by up to 0.5. In cells eight times as large, 20 forms with two electrons trapped beside one H were relaxed again too. Five of the nine whose filled level lay over r²SCAN's conduction edge or within 0.3 eV of it gave them to the band, but none of 11 deeper ones. With their electrons kept, their levels moved by 0.05 eV (root mean square; 3% of r²SCAN's gap). ", "lab_check": "We found no measured thermodynamic level or formation energy of this defect in an amorphous film, so those and their trends with composition are unchecked. In crystalline ZnO, r²SCAN makes H on an O site a shallow donor, as is observed. Five of hydrogen's harmonic wavenumbers in crystalline ZnO and In₂O₃ were 5.3% from measured ones in r²SCAN (root mean square, with the stretches' anharmonicity taken out), which just misses our bar of 5%. This defect's two were 8% low and 5% high. HSE06's gap of amorphous InGaZnO₄ is 21% under measured ones, and DD-PBE0's and HISS's are 8 to 9% over.", "cell": {"atoms": "In12 Zn60 O78", "side_Å": 12.29, "film's_density_g/cm³": 5.92}, "site": "cell 4, site 113 (Zn4), an O that was chosen at random, apart from its cell's others", "that_O_in_the_perfect_film": {"its_metals_(and_how_many_O_each_has)": "Zn at 1.94 Å (4 O), Zn at 1.94 Å (4 O), Zn at 2.03 Å (4 O), Zn at 2.14 Å (5 O)", "Bader_charge_e": -1.3, "electron's_potential_energy_over_the_mean_at_O_eV": 0.49, "atoms_within_3.5_Å_xyz": "O 0.00 0.00 0.00; Zn 1.62 0.76 0.74; Zn 0.19 -0.16 -1.93; Zn -1.28 1.50 -0.49; Zn -1.77 -0.95 0.76; O -2.66 0.04 -0.65; O -0.67 -2.62 1.03; O -1.46 -0.01 2.54; In 0.27 -1.24 2.64; O 1.20 0.72 2.62; O -0.87 -1.72 -2.38; O -0.91 1.74 -2.35; O 3.05 -0.52 0.31; O 1.62 2.66 0.08; O -1.44 2.73 0.96; O 1.79 0.53 -2.65; Zn -0.52 -3.18 -1.11; Zn 2.40 2.00 -1.57"}, "cell's_gap_eV": {"r²SCAN": 0.86, "HSE06": 1.97, "DD-PBE0": 2.69, "HISS": 2.86, "HSE06, relaxed": 2.02}, "calculated_static_permittivity_in_the_correction": 12.1, "charges": [{"charge": "+1", "starting_structures": "27", "hydrogen_is": "H on metal", "hydrogen": [{"nearest_O_Å": 2.753, "its_metals": "Zn at 1.76 Å (3 O), Zn at 1.78 Å (3 O), Zn at 1.97 Å (3 O)", "Bader_charge_e": -0.48}], "from_the_chosen_site_Å": 0.31, "film's_change": {"furthest_move": "Zn by 0.52 Å", "move_over_0.5_Å": "1 Zn", "bonds_broken": "1 Zn–O"}, "atoms_within_3.5_Å_xyz": "H 0.00 0.00 0.00; Zn 1.42 0.57 0.88; Zn -0.01 -0.25 -1.77; Zn -1.50 1.25 -0.27; O -2.72 -0.29 -0.33; Zn -2.18 -1.40 1.14; O -1.15 1.49 -2.13; O 1.45 2.45 0.27; O 1.62 0.38 -2.45; O 2.84 -0.70 0.50; O 0.99 0.51 2.76; O -0.97 -1.89 -2.12; O -0.78 -2.76 1.25; O -1.58 2.48 1.15; O -1.64 -0.24 2.71; Zn 2.28 1.84 -1.37; In 0.09 -1.46 2.92", "H's_wavenumbers_cm⁻¹": [1293, 925, 725], "formation_energy_eV": {"r²SCAN": 2.35, "HSE06": 2.33, "DD-PBE0": 2.65, "HISS": 2.79, "HSE06, relaxed": 2.36}, "of_which_the_images'_correction_in_r²SCAN_eV": 0.12, "to_add_for_a_free_energy_eV": {"for its O, against 0.2 bar of O₂": {"100 °C": -0.39}, "for its H, against 0.05 bar of H₂": {"100 °C": 0.3, "250 °C": 0.42}, "note": "Those two gases can't be in equilibrium together. In H₂, water sets a far lower potential for O, which wasn't calculated."}}, {"charge": "0", "starting_structures": "5, of which 4 gave electrons to the conduction band", "hydrogen_is": "H on metal", "hydrogen": [{"nearest_O_Å": 2.364, "its_metals": "Zn at 1.69 Å (3 O), Zn at 1.74 Å (3 O), Zn at 1.75 Å (3 O)", "Bader_charge_e": -0.46}], "trapped_electrons": {"of_the_highest_filled_level": "Zn with 3 O has 20% (and gains 0.30 e), In with 4 O has 14% (and gains 0.34 e)", "closest_of_those_metals": "Zn–In at 2.86 Å, against 3.40 in the perfect film"}, "from_the_chosen_site_Å": 0.83, "film's_change": {"furthest_move": "O by 2.49 Å", "move_over_0.5_Å": "2 O and 1 In", "bonds_broken": "2 In–O and 1 Zn–O", "bonds_made": "1 Zn–O"}, "trapped_electrons'_Kohn–Sham_level_eV": {"r²SCAN": -0.07, "HSE06": -0.65, "DD-PBE0": -1.33, "HISS": -1.21, "HSE06, relaxed": -0.67}, "formation_energy_eV": {"r²SCAN": 5.91, "HSE06": 5.71, "DD-PBE0": 5.72, "HISS": 6.0, "HSE06, relaxed": 5.71}}, {"charge": "−1", "starting_structures": "76, of which 55 gave electrons to the conduction band and 1 went to another place or bonding", "hydrogen_is": "H on metal", "hydrogen": [{"nearest_O_Å": 2.704, "its_metals": "Zn at 1.76 Å (3 O), Zn at 1.78 Å (3 O), Zn at 1.88 Å (3 O)", "Bader_charge_e": -0.48}], "trapped_electrons": {"of_the_highest_filled_level": "In with 4 O has 19% (and gains 0.66 e), Zn with 3 O has 15% (and gains 0.40 e)", "closest_of_those_metals": "In–Zn at 2.55 Å, against 2.79 in the perfect film"}, "from_the_chosen_site_Å": 0.42, "film's_change": {"furthest_move": "O by 1.60 Å", "move_over_0.5_Å": "1 O", "bonds_broken": "1 In–O and 1 Zn–O", "bonds_made": "1 In–O"}, "atoms_within_3.5_Å_xyz": "H 0.00 0.00 0.00; Zn -0.04 -0.33 -1.73; Zn 1.38 0.50 1.00; Zn -1.50 1.12 -0.17; O -2.66 -0.46 -0.18; O 1.43 2.37 0.33; O -1.27 1.41 -2.05; O 1.54 0.39 -2.42; Zn -2.09 -1.46 1.41; O 2.85 -0.67 0.59; O 0.89 0.37 2.84; O -0.97 -1.97 -2.15; Zn 2.26 1.74 -1.29; O -1.62 2.47 1.15; In -0.03 -1.65 2.89; O -1.81 -0.08 2.85", "H's_wavenumbers_cm⁻¹": [1334, 959, 753], "trapped_electrons'_Kohn–Sham_level_eV": {"r²SCAN": -0.01, "HSE06": -0.59, "DD-PBE0": -1.27, "HISS": -1.07, "HSE06, relaxed": -0.64}, "formation_energy_eV": {"r²SCAN": 4.35, "HSE06": 3.89, "DD-PBE0": 3.58, "HISS": 3.66, "HSE06, relaxed": 3.86}, "of_which_the_images'_correction_in_r²SCAN_eV": 0.11, "to_add_for_a_free_energy_eV": {"for its O, against 0.2 bar of O₂": {"100 °C": -0.39}, "for its H, against 0.05 bar of H₂": {"100 °C": 0.31}, "note": "Those two gases can't be in equilibrium together. In H₂, water sets a far lower potential for O, which wasn't calculated."}}], "level_(+1/−1)_from_the_conduction_edge_eV": {"r²SCAN": 1.0, "HSE06": 0.78, "DD-PBE0": 0.46, "HISS": 0.43, "HSE06, relaxed": 0.75}, "stable_charge_at_the_conduction_edge,_before_any_hop": {"r²SCAN": "+1", "HSE06": "+1", "DD-PBE0": "+1", "HISS": "+1", "HSE06, relaxed": "+1"}, "those_methods_agree_on_it": true, "formation_energy_of_this_site's_vacancy_with_no_H,_before_any_settling_elsewhere,_by_charge_eV": {"+2": {"r²SCAN": 2.26, "HSE06": 2.43, "DD-PBE0": 3.07, "HISS": 3.25, "HSE06, relaxed": 2.5}, "0": {"r²SCAN": 3.36, "HSE06": 3.19, "DD-PBE0": 3.21, "HISS": 3.64, "HSE06, relaxed": 3.18}}, "energy_of_filling_it_from_H₂,_for_each_H,_with_electrons_at_the_conduction_edge_eV": {"from charge 0 to +1": {"r²SCAN": -1.01, "HSE06": -0.86, "DD-PBE0": -0.56, "HISS": -0.85, "HSE06, relaxed": -0.82}, "from charge +2 to +1": {"r²SCAN": 0.09, "HSE06": -0.09, "DD-PBE0": -0.42, "HISS": -0.46, "HSE06, relaxed": -0.14}}, "notes": ["At charge 0, in r²SCAN, the highest filled level lies over the conduction edge or within 0.6 eV of it, so in a larger cell the band may take its electrons.", "At charge 0, the program warns of unconfirmed_state in HISS.", "At charge 0, the form given is a separate and much higher structure, and not the lowest charge's form with one electron fewer, so no level is taken from it.", "At charge −1, in r²SCAN, the highest filled level lies over the conduction edge or within 0.3 eV of it, so in a larger cell the band may take its electrons."], "note_on_the_runs": "A run of rough relaxations has up to four, with the time of all and the steps of the longest.", "run_times": ["rough r²SCAN relaxations of a search, in our DFT code, 37 runs (150 atoms): 49 to 1,160 s each on 4 vCPUs (AMD EPYC, Intel Xeon).", "relaxations with a learned potential, and not DFT, 2 runs (150 atoms): 5 s each on one shared H100.", "r²SCAN relaxation and single point, in our DFT code, 4 runs (150 atoms): 146 to 1,015 s each on 8 vCPUs (AMD EPYC, Intel Xeon).", "single points in HSE06, DD-PBE0, HISS, with the search for lower states, in our DFT code, 2 runs (150 atoms): 51 to 174 s each on one H100.", "HSE06 relaxation and single point, in our DFT code, 2 runs (150 atoms): 22 to 51 s each on one H100.", "r²SCAN force constants by finite differences, in our DFT code, 3 runs (150 atoms): 150 to 245 s each on 8 vCPUs (AMD EPYC, Intel Xeon).", "single points in HSE06, DD-PBE0, HISS, with the search for lower states, in our DFT code (150 atoms): 1,209 s on 16 vCPUs (Intel Xeon).", "HSE06 relaxation and single point, in our DFT code (150 atoms): 771 s on 16 vCPUs (Intel Xeon).", "the molecule O₂ in each method, in our DFT code (2 atoms): 44 s on one H200.", "the molecule H₂ in each method, in our DFT code (2 atoms): 64 s on one H200.", "rough r²SCAN relaxations of a search, in our DFT code (150 atoms): 9 s on one H200.", "r²SCAN relaxation and single point, in our DFT code (150 atoms): 10 s on one H200.", "single points in HSE06, DD-PBE0, HISS, with the search for lower states, in our DFT code (150 atoms): 34 s on one H200.", "HSE06 relaxation and single point, in our DFT code (150 atoms): 20 s on one H200.", "single points in r²SCAN, HSE06, DD-PBE0, HISS, with the search for lower states, in our DFT code (150 atoms): 89 s on one H200.", "single points in HSE06, with the search for lower states, in our DFT code (150 atoms): 38 s on one H200."]}